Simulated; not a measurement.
{"formula": "CaGaSb", "space_group": "Cmcm", "property": "relaxed structure and formation energy", "method": {"name": "r²SCAN+rVV10", "program": "dft", "known_error": "On compounds with a large volume per atom in our tests, it missed measured formation enthalpies by 0.06 eV per atom and volumes by 1.7% on average. Its competing phases and elements may have used one too. Put on one zero, their energies agreed within 0.13 meV per atom in nine of ten, but about one magnetic run in fifty ended in another state."}, "notes": ["A learned potential took the relaxation's first steps, and DFT finished it. No distortion of lower symmetry was looked for, except any that an order of spins or orbitals brings, so the crystal may be unstable against one.", "The values with spin–orbit coupling rest on a further run, with no atom moved. All the others leave it out.", "The hull is built from a list of measured and predicted phases of these elements, in the same method. Most of those were relaxed by a learned potential and then loosely by DFT, which in a few left the potential's cell as it was.", "The states at the Fermi level are averaged over about 0.1 eV.", "The formation energy is relative to fcc Ca, α-Ga and rhombohedral Sb.", "Our list of phases has no other structure of this formula, so none was compared."], "values": {"formation_energy_eV_per_atom": -0.79, "energy_above_hull_meV_per_atom": 0, "cohesive_energy_eV_per_atom": 3.47, "band_gap_eV": 0.0, "states_at_fermi_level_per_eV_per_atom": 0.08, "unenhanced_sommerfeld_coefficient_mJ_per_K2_per_mol_of_atoms": 0.2, "density_g_per_cm3": 4.72, "volume_Å3_per_atom": 27.15, "magnetic_order": "none", "formation_energy_with_spin_orbit_eV_per_atom": -0.791, "band_gap_with_spin_orbit_eV": 0.0, "states_at_fermi_level_with_spin_orbit_per_eV_per_atom": 0.09, "dimensions_of_bonding": 3, "is_polar": false, "nearest_neighbours_Å": {"Ga–Ga": 2.57, "Ga–Sb": 2.76, "Ca–Sb": 3.18}, "neighbours": {"Ca": "5 Sb (4 at 3.18 and 1 at 3.20 Å) and 3 Ga (2 at 3.21 and 1 at 3.25 Å)", "Ga": "2 Ga at 2.57 Å, 2 Sb at 2.76 Å and 3 Ca (2 at 3.21 and 1 at 3.25 Å)", "Sb": "2 Ga at 2.76 Å (100° apart) and 5 Ca (4 at 3.18 and 1 at 3.20 Å)"}, "lowest_mixture_of_other_formulas": [{"formula": "Ca5Ga2Sb6", "space_group": "Pbam", "share_of_atoms": 0.722, "formation_energy_eV_per_atom": -0.92, "structure_is_from": "the Materials Project"}, {"formula": "CaGa4", "space_group": "I4/mmm", "share_of_atoms": 0.278, "formation_energy_eV_per_atom": -0.43, "structure_is_from": "the Materials Project"}], "energy_above_that_mixture_meV_per_atom": -7}, "structure": {"cell": {"a": 4.217, "b": 16.481, "c": 4.688}, "sites": [["Ca", "4c", 0, 0.1652, 0.25], ["Ga", "4c", 0, 0.9678, 0.25], ["Sb", "4c", 0, 0.3596, 0.25]], "relaxed_in": "r²SCAN+rVV10", "before_relaxation": {"source": "a calculated one from the Alexandria database", "space_group": "Cmcm", "cell": {"a": 4.258, "b": 16.699, "c": 4.759}, "sites": [["Ca", "4c", 0, 0.1655, 0.25], ["Ga", "4c", 0, 0.9678, 0.25], ["Sb", "4c", 0, 0.3589, 0.25]]}}, "notes_on_the_results": {"notes": ["The relaxed crystal is itself among the listed phases, one from Alexandria.", "No moments survive from a start with parallel spins.", "It has no gap, as the valence and conduction bands overlap, by at least 0.43 eV.", "With spin–orbit coupling it has no gap, as the valence and conduction bands overlap by at least 0.40 eV. Without it there is none, as they overlap by at least 0.43 eV. The two overlaps come from different k-points, so a change in them needn't all be the coupling's."]}, "run_times": {"relaxation_and_ground_state": ["The learned potential PET-MAD, first guess at the structure, which DFT may not use (6 atoms): 10 s on 4 vCPUs (Intel Xeon).", "r²SCAN+rVV10 single point, 4 runs (6 atoms): from 9 s (216 k-points, light settings) to 16 s (216 k-points, spin-polarised, light settings) on 4 vCPUs (AMD EPYC), summing to 52 s.", "r²SCAN+rVV10 relaxation (6 atoms, 216 k-points, 6 steps): 14 s on 16 vCPUs (AMD EPYC).", "r²SCAN+rVV10 single point with band energies, 2 runs (6 atoms, 280 k-points): 8 s (bands at 239 k-points) and 14 s (bands at 737 k-points) on 16 vCPUs (AMD EPYC).", "r²SCAN+rVV10 single point with band energies, 2 runs (6 atoms, 280 k-points): 9 s (bands at 14 k-points) and 12 s (bands at 22 k-points) on 4 vCPUs (AMD EPYC).", "r²SCAN+rVV10 single point with density of states (6 atoms, 144 k-points, 1,152-point k-mesh for the density of states): 10 s on 16 vCPUs (AMD EPYC).", "r²SCAN+rVV10+SOC single point with density of states (6 atoms, 144 k-points, 1,152-point k-mesh for the density of states): 15 s on 16 vCPUs (AMD EPYC).", "r²SCAN+rVV10+SOC single point with band energies (6 atoms, 144 k-points, bands at 14 k-points): 9 s on 16 vCPUs (AMD EPYC).", "Together these used 24 vCPU-minutes."]}}